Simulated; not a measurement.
{"formula": "Y2Ir2Sn", "space_group": "C2/c", "property": "orbital make-up of the electronic states", "method": {"name": "r²SCAN, with Löwdin's projections of the states", "program": "our DFT code", "known_error": "In our tests on 61 crystals, our DFT code and VASP agreed within 0.05 eV on a centre and 1 point on a share nine times in ten, but another choice of orbitals often changes a share by 10 to 60% of itself, and typically moves a centre by 0.1 eV, or by 0.3 for an early metal's d and 0.7 for a metal's p."}, "notes": ["Our DFT code projects the states on free atoms' orbitals, made orthogonal by Löwdin's method, and our own script averages over energy, so counts and shares are approximate.", "A shell's centre is the mean energy of the middle 80% of its filled states, over all its element's atoms, and its marks are the means around their 10% and 90% points. Its count includes its share of the bonds, so a formally empty shell has one too.", "Energies are from the Fermi level, and states are counted down to −12 eV, or −17 for Y 4d, Sn 5s and Sn 5p. A shell may have gaps between its marks, so its centre is a mean and needn't be a level. Weight in a distant band can pull a mark far out, and the centre too.", "Densities of states are of both spins, and are converged to about 5%, except beside narrow peaks and in dips. Those at the Fermi level are averaged over about 0.1 eV, so beside a steep edge they take in its tail.", "The rest of the states lies in shells that aren't named, such as most elements' outer s, or in no orbital, as between the atoms. Most metals' empty p shells aren't projected on, so their neighbours' counts and shares take in part of that weight.", "The d shell of Y is wide enough to take in part of the neighbours' states, so its weight in the filled states and at the Fermi level can be too high.", "These states are calculated without spin–orbit coupling, which would split Ir 5d and Sn 5p."], "values": {"filled_shells": {"Y 4d": {"electrons_per_atom": 2.0, "centre_eV": -2.68, "lower_mark_eV": -5.7, "upper_mark_eV": -0.4}, "Ir 5d": {"electrons_per_atom": 8.1, "centre_eV": -2.8, "lower_mark_eV": -4.4, "upper_mark_eV": -1.1}, "Sn 5s": {"electrons_per_atom": 1.3, "centre_eV": -8.27, "lower_mark_eV": -9.3, "upper_mark_eV": -3.2}, "Sn 5p": {"electrons_per_atom": 2.9, "centre_eV": -3.41, "lower_mark_eV": -5.6, "upper_mark_eV": -0.8}}, "states_at_the_fermi_level_per_eV_per_atom": 0.7, "mean_states_per_eV_per_atom_in_ranges_from_the_fermi_level": {"−1.5 to 0 eV": 0.64, "−0.3 to 0 eV": 0.59, "0 to 0.3 eV": 0.72, "0 to 1.5 eV": 0.69}, "shares_at_the_fermi_level_percent": {"Y 4d": 43, "Ir 5d": 29, "Sn 5p": 12, "Sn 5s": 1, "the rest": 15}, "states_at_the_fermi_level_per_eV_per_atom_of_its_element": {"Y 4d": 0.75, "Ir 5d": 0.51, "Sn 5s": 0.038, "Sn 5p": 0.4}}, "structure": {"cell": {"a": 10.059, "b": 5.515, "c": 8.021, "beta": 104.32}, "sites": [["Y", "8f", 0.1466, 0.1572, 0.1486], ["Ir", "8f", 0.1401, 0.3592, 0.4996], ["Sn", "4e", 0, 0.6586, 0.25]], "relaxed_in": "r²SCAN", "starting_structure": "a calculated one from the Alexandria database"}, "ground_state": {"method": "r²SCAN", "program": "our DFT code", "energy_above_hull_meV_per_atom": 0, "magnetic_order": "none"}, "notes_on_the_results": {"notes": ["Within 1.5 eV of the Fermi level the density of states, per eV and atom and averaged over about 0.1 eV, is highest (1.03) at −1.20 eV. Within 1.5 eV of the Fermi level it is lowest (0.34) at −0.75 eV."]}, "run_times": {"this_property": ["Our DFT code, r²SCAN single point with density of states (10 atoms, 320 k-points, 1,764-point k-mesh for the density of states): 48 s on 16 vCPUs (AMD EPYC)."]}}